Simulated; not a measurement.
{"subject": "Si₃Ge with Tl on 3.12% of the Ge sites (3.8×10²⁰ cm⁻³)", "series": ["Dopants on 3.12% of the Ge sites of Si₃Ge (3.8×10²⁰ cm⁻³)", "Tl on Ge in Si₃Ge"], "host": {"name": "Si₃Ge", "space_group": "P-4m2", "conventional_vectors_ang": {"a": [0.0, -3.886, 0.0], "b": [3.886, 0.0, 0.0], "c": [0.0, 0.0, 5.493]}, "about": "Its lattice was relaxed beforehand in our DFT code, with r²SCAN. It's an ordered model of an alloy whose real crystals are usually disordered.", "conduction_edge_at": "M", "valence_edge_at": "Γ"}, "cell": {"about": "One neutral dopant in a periodic cell with the undoped lattice, so the dopants form an ordered array, all of them substitutional, with no pairs, clusters or compensating defects. It doesn't show whether so much can be dissolved, or how much of it would be active in a real sample. In particular, one neutral dopant can't form a negative DX centre by taking another's electron.", "formula": "Ge31Si96Tl", "nearest_dopants_apart_ang": 15.5, "vectors_ang": [[7.771, 7.771, 10.985], [7.771, -7.771, -10.985], [-7.771, 7.771, -10.985]]}, "structure": {"method": "r²SCAN in VASP 6.6.1 (our patched build), on a k-mesh of 3×3×3, through Γ, with our own optimiser. PBEsol first relaxed 6 starts with no symmetry in a cell of 64 atoms: the dopant on its site, with its neighbours moved out or in, with a bond broken in either of two ways, and shaken. r²SCAN then relaxed the lowest few there, each with the symmetry that it nearly had, and the best once more with no symmetry and a bond stretched. The lowest, and up to three others that might be lower at this concentration, were then relaxed in this cell. A form with less symmetry is taken only if it's lower by about 0.03 eV. In r²SCAN, a dopant whose valence differs from the replaced atom's began with a moment, and unless one is given lost it, or was lower without it. A hybrid's own relaxation, which wasn't run, might trap a carrier that this leaves free.", "site": "Ge site, beside 4 Si", "point_group": "-42m", "keeps_the_site's_symmetry": true, "dopant's_move_ang": 0.0, "bonds_ang": ["Si 2.532", "Si 2.532", "Si 2.532", "Si 2.532"], "the_replaced_atom's_bonds_ang": ["Si 2.396", "Si 2.396", "Si 2.396", "Si 2.396"], "atoms_near_the_dopant_ang": ["Tl 0.000 0.000 0.000", "Si 0.000 2.046 1.491", "Si 2.046 0.000 -1.491", "Si -2.046 0.000 -1.491", "Si 0.000 -2.046 1.491", "Ge 0.000 3.905 0.008", "Ge 3.905 0.000 -0.008", "Ge 0.000 -3.905 0.008", "Ge -3.905 0.000 -0.008", "Si 1.950 1.963 2.771", "Si 1.963 1.950 -2.771", "Si -1.963 -1.950 -2.771", "Si -1.950 -1.963 2.771", "Si -1.963 1.950 -2.771", "Si 1.950 -1.963 2.771", "Si 1.963 -1.950 -2.771", "Si -1.950 1.963 2.771"]}, "lattice_strain": {"method": "r²SCAN in VASP 6.6.1 (our patched build): the doped cell's stress, less the undoped cell's and corrected for the plane waves' cutoff and the forces left on its atoms, over the host's stiffness. This is the strain that would free the cell, to first order, averaged over the dopant's orientations. It includes the free carriers' own effect. The bands below are at the undoped lattice, and the gap's further change is the undoped host's under this strain, in r²SCAN.", "known_error": "Against measured lattices, for 17 dopants in Si, Ge, diamond, GaAs, GaSb and two oxides, the median error in the strain over the dopants' density was 0.25 Å³, or 9%, with every sign right, which passed our check. In those oxides, Nb's in SrTiO₃ was 1% too large, and Sn's in In₂O₃ 37% too small. It has no layered host.", "mean_linear_strain_percent": 0.135, "by_axis_percent": {"across c": 0.097, "along c": 0.213}, "linear_strain_over_the_dopants'_density_ang3": 3.59, "gap's_further_change_eV": 0.002}, "bands": {"method": "Each method is a self-consistent run in VASP 6.6.1 (our patched build) on the structure above, with a Gaussian smearing of 0.08 eV and no spin–orbit coupling. Our own script unfolds its orbitals by projecting them on the host's Bloch states. A doped cell's band edge is where most of the weight of the host's edge state has gone, so the dopant's own states may lie in the gap beyond it. Where the dopant splits degenerate states, an edge or valley is the mean of those that fold onto one k-point of the cell. Changes are from the same cell with no dopant, and an edge's own shift is against the mean potential at the cores of the host's atoms beyond the dopant's neighbours. A share on an atom is that of the weight within all the atoms' spheres. Carriers count as free where over half of their orbital (or 35%, if that gives a whole number of them) lies on the host's few states nearest the edge, or nearly all on its nearest dozen, and the edge itself holds some. Two filled orbitals that share one such state evenly count as one. The plane waves reach 330 eV, with the PAW files Ge_GW, Si_GW and Tl_d_GW. The undoped host's Fermi surface for that many carriers comes from fine k-meshes of its primitive cell, in the same method, at 0 K, and gives the rigid bands' values. The unfolded band's shift and slope at 4 pairs of k-points then give the values with the dopant, and those with the same carriers in a uniform background in its place. Those points lie away from the array's Bragg planes, on HSE06's surface for the nearest of 0.5, 1, 2 or 3 carriers in the cell. An ordered array also slows an orbital just by mixing in the host's states that it folds nearby, as a random alloy wouldn't. So the slope is divided by that which the same mixture of up to 14 of the nearest would have in the rigid bands. The Fermi level and the edges keep the array's repulsion between those states, except among nearly level ones, whose mean is taken. The optical mass is ne²/ε₀ωp², with ωp unscreened, so a measured plasma edge lies lower by about √ε∞. It has no enhancement by phonons. None of these functionals has the carriers' dynamical screening, which narrows a real doped crystal's gap, and only the hybrid has part of their exchange.", "known_error": "The masses missed our check against measured plasma energies: for 10 pairs of host and dopant, HSE06's median error was 32%, and the meta-GGAs' 19 to 34%. In HSE06, Mo in In₂O₃ got no mass, and counts as a miss. P in Ge was within 1%, Sn in In₂O₃ about 10% too light, C in GaAs 45% too heavy, and Nb in SrTiO₃ 65% too light. Two labs' masses for Al in ZnO themselves differ by a factor of 1.8. The rise of the absorption edge, or of the Fermi level over the valence edge, missed our check: for 10 donors in oxides and GaN, HSE06's was always above the measured one, by a median of 0.24 eV, or 82%, and the meta-GGAs' by 0.23 to 0.29 eV. It had the right order in 39 of the 41 pairs of one lab's samples that differ by over 0.05 eV. The gap's narrowing by carriers missed our check: for Si in β-Ga₂O₃ and Zn in GaAs, HSE06 gave only about 12% of that inferred from measurements, and the meta-GGAs about 5%. In our tests on F in ZnO and Al in Si, a cutoff of 620 eV with finer grids moved the meta-GGAs' change of gap, Fermi level and mass by at most 1%. For Al in 54 atoms of Si, a finer k-mesh moved HSE06's by 3%, 1% and under 1%. The array's shape matters. For 147 dopants in two shapes of cell, scaled to one concentration, r²SCAN's change of gap differed by a median of 0.012 eV (28% of it), and for one in ten by over 0.04 eV, or more than its own size. Between two shapes of cell, for 120 donors and acceptors in r²SCAN, the dopant's effect on the Fermi level differed by a median of 0.006 eV (2% of its depth), and for one in ten by over 0.04 eV (9%). Its effect on the mass differed by under 4% of the mass for nine in ten.", "HSE06, a screened hybrid": {"k_mesh": "2×2×2, shifted off Γ", "spin": "It was run without spin.", "outcome": "Each dopant gives 1 free hole to the host's valence band, or 3.8×10²⁰ cm⁻³.", "undoped_gap_eV": 0.905, "gap_change_eV": -0.18, "conduction_edge": {"shift_eV": 0.016, "weight_kept_percent": 99, "on_the_dopant_percent": 1.3}, "valence_edge": {"shift_eV": 0.196, "weight_kept_percent": 75, "on_the_dopant_percent": 8.4, "split_between": [{"shift_eV": -0.348, "weight_percent": 24}, {"shift_eV": 0.196, "weight_percent": 75}]}, "next_valleys": [{"band": "conduction", "at": "0.33 of the way from Γ to Z", "from_the_edge_when_undoped_eV": 0.18, "change_eV": 0.009}], "free_holes": {"with_the_dopant": {"fermi_level_below_the_valence_edge_eV": 0.179, "fermi_level_below_the_conduction_edge_eV": 0.904, "optical_mass_in_electron_masses": 0.354, "unscreened_plasma_energy_eV": 1.21}, "undoped_in_a_uniform_background": {"gap_change_eV": -0.011, "fermi_level_below_the_valence_edge_eV": 0.186, "optical_mass_in_electron_masses": 0.323, "unscreened_plasma_energy_eV": 1.27}, "undoped_with_rigid_bands": {"fermi_level_below_the_valence_edge_eV": 0.18, "optical_mass_in_electron_masses": 0.326, "optical_mass_by_axis": {"across c": 0.327, "along c": 0.324}, "unscreened_plasma_energy_eV": 1.26, "states_at_the_fermi_level_per_eV_cm3": 3.4e+21}}, "band_at_the_fermi_surface": {"slope_over_the_undoped_band's": 0.92, "at_each_pair_of_k_points": [0.92, 0.95, 0.91, 0.91], "with_only_the_seven_nearest_put_down_to_the_array": 0.93, "with_the_array's_own_slowing": 0.79, "weight_kept_percent": 67, "on_the_dopant_percent": 9.2, "mostly_in_its_shell": "p", "on_the_replaced_atom_when_undoped_percent": 1.1}, "notes": ["The mass with the dopant is rough, and may change much with the cell, since the band keeps only 67% of its weight at the sampled k-points."]}, "r²SCAN, a meta-GGA": {"k_mesh": "4×4×4, shifted off Γ", "spin": "It was run without spin.", "outcome": "Each dopant gives 1 free hole to the host's valence band, or 3.8×10²⁰ cm⁻³.", "undoped_gap_eV": 0.553, "gap_change_eV": -0.143, "conduction_edge": {"shift_eV": 0.016, "weight_kept_percent": 99, "on_the_dopant_percent": 1.2}, "valence_edge": {"shift_eV": 0.159, "weight_kept_percent": 78, "on_the_dopant_percent": 7.8, "split_between": [{"shift_eV": -0.366, "weight_percent": 21}, {"shift_eV": 0.159, "weight_percent": 78}]}, "next_valleys": [{"band": "conduction", "at": "0.33 of the way from Γ to Z", "from_the_edge_when_undoped_eV": 0.189, "change_eV": 0.008}], "free_holes": {"with_the_dopant": {"fermi_level_below_the_valence_edge_eV": 0.181, "fermi_level_below_the_conduction_edge_eV": 0.591, "optical_mass_in_electron_masses": 0.348, "unscreened_plasma_energy_eV": 1.22}, "undoped_in_a_uniform_background": {"gap_change_eV": 0.008, "fermi_level_below_the_valence_edge_eV": 0.187, "optical_mass_in_electron_masses": 0.319, "unscreened_plasma_energy_eV": 1.28}, "undoped_with_rigid_bands": {"fermi_level_below_the_valence_edge_eV": 0.187, "optical_mass_in_electron_masses": 0.318, "optical_mass_by_axis": {"across c": 0.319, "along c": 0.317}, "unscreened_plasma_energy_eV": 1.28, "states_at_the_fermi_level_per_eV_cm3": 3.4e+21}, "rigid_bands'_change_with_spin_orbit_coupling": {"fermi_level's_depth_eV": 0.036, "optical_mass_percent": 9}}, "band_at_the_fermi_surface": {"slope_over_the_undoped_band's": 0.91, "at_each_pair_of_k_points": [0.92, 0.93, 0.91, 0.9], "with_only_the_seven_nearest_put_down_to_the_array": 0.92, "with_the_array's_own_slowing": 0.79, "weight_kept_percent": 70, "on_the_dopant_percent": 8.6, "mostly_in_its_shell": "p", "on_the_replaced_atom_when_undoped_percent": 1.1}, "notes": ["The mass with the dopant is rough, and may change much with the cell, since the band keeps only 70% of its weight at the sampled k-points."]}, "TASK, a meta-GGA made for band gaps": {"k_mesh": "4×4×4, shifted off Γ", "spin": "It was run without spin.", "outcome": "Each dopant gives 1 free hole to the host's valence band, or 3.8×10²⁰ cm⁻³.", "undoped_gap_eV": 0.757, "gap_change_eV": -0.154, "conduction_edge": {"shift_eV": 0.015, "weight_kept_percent": 99, "on_the_dopant_percent": 1.4}, "valence_edge": {"shift_eV": 0.169, "weight_kept_percent": 80, "on_the_dopant_percent": 7.7, "split_between": [{"shift_eV": -0.426, "weight_percent": 19}, {"shift_eV": 0.169, "weight_percent": 80}]}, "next_valleys": [{"band": "conduction", "at": "0.33 of the way from Γ to Z", "from_the_edge_when_undoped_eV": 0.254, "change_eV": 0.01}], "free_holes": {"with_the_dopant": {"fermi_level_below_the_valence_edge_eV": 0.199, "fermi_level_below_the_conduction_edge_eV": 0.801, "optical_mass_in_electron_masses": 0.32, "unscreened_plasma_energy_eV": 1.27}, "undoped_in_a_uniform_background": {"gap_change_eV": 0.008, "fermi_level_below_the_valence_edge_eV": 0.209, "optical_mass_in_electron_masses": 0.29, "unscreened_plasma_energy_eV": 1.34}, "undoped_with_rigid_bands": {"fermi_level_below_the_valence_edge_eV": 0.209, "optical_mass_in_electron_masses": 0.29, "optical_mass_by_axis": {"across c": 0.291, "along c": 0.289}, "unscreened_plasma_energy_eV": 1.34, "states_at_the_fermi_level_per_eV_cm3": 3e+21}}, "band_at_the_fermi_surface": {"slope_over_the_undoped_band's": 0.91, "at_each_pair_of_k_points": [0.91, 0.93, 0.9, 0.9], "with_only_the_seven_nearest_put_down_to_the_array": 0.91, "with_the_array's_own_slowing": 0.8, "weight_kept_percent": 71, "on_the_dopant_percent": 8.8, "mostly_in_its_shell": "p", "on_the_replaced_atom_when_undoped_percent": 1.1}}, "LAK, a meta-GGA made for gaps and bonding": {"k_mesh": "4×4×4, shifted off Γ", "spin": "It was run without spin.", "outcome": "Each dopant gives 1 free hole to the host's valence band, or 3.8×10²⁰ cm⁻³.", "undoped_gap_eV": 0.928, "gap_change_eV": -0.171, "conduction_edge": {"shift_eV": 0.015, "weight_kept_percent": 99, "on_the_dopant_percent": 1.3}, "valence_edge": {"shift_eV": 0.186, "weight_kept_percent": 73, "on_the_dopant_percent": 9.4, "split_between": [{"shift_eV": -0.33, "weight_percent": 26}, {"shift_eV": 0.186, "weight_percent": 73}]}, "next_valleys": [{"band": "conduction", "at": "0.33 of the way from Γ to Z", "from_the_edge_when_undoped_eV": 0.156, "change_eV": 0.008}], "free_holes": {"with_the_dopant": {"fermi_level_below_the_valence_edge_eV": 0.17, "fermi_level_below_the_conduction_edge_eV": 0.927, "optical_mass_in_electron_masses": 0.381, "unscreened_plasma_energy_eV": 1.17}, "undoped_in_a_uniform_background": {"gap_change_eV": 0.007, "fermi_level_below_the_valence_edge_eV": 0.182, "optical_mass_in_electron_masses": 0.335, "unscreened_plasma_energy_eV": 1.25}, "undoped_with_rigid_bands": {"fermi_level_below_the_valence_edge_eV": 0.182, "optical_mass_in_electron_masses": 0.334, "optical_mass_by_axis": {"across c": 0.335, "along c": 0.333}, "unscreened_plasma_energy_eV": 1.25, "states_at_the_fermi_level_per_eV_cm3": 3.4e+21}}, "band_at_the_fermi_surface": {"slope_over_the_undoped_band's": 0.88, "at_each_pair_of_k_points": [0.88, 0.91, 0.87, 0.87], "with_only_the_seven_nearest_put_down_to_the_array": 0.89, "with_the_array's_own_slowing": 0.74, "weight_kept_percent": 63, "on_the_dopant_percent": 11.0, "mostly_in_its_shell": "p", "on_the_replaced_atom_when_undoped_percent": 1.1}, "notes": ["The mass with the dopant is rough, and may change much with the cell, since the band keeps only 63% of its weight at the sampled k-points."]}, "agreement": "The methods agree on the number of free carriers. At the undoped lattice the gap narrows in HSE06, r²SCAN, TASK and LAK. Against the rigid bands', the optical mass rises in HSE06, r²SCAN, TASK and LAK."}, "run_times": ["PBEsol relaxation of a doped cell in VASP, 6 runs (64 atoms): 191 to 489 s each on 8 vCPUs (AMD EPYC, Intel Xeon).", "r²SCAN relaxation of a doped cell in VASP (64 atoms): 687 s on 16 vCPUs (AMD EPYC).", "r²SCAN relaxation of a doped cell in VASP, 2 runs (64 to 128 atoms): 844 to 987 s each on 32 vCPUs (AMD EPYC, Intel Xeon).", "r²SCAN bands of the doped cell in VASP (128 atoms): 1,626 s on 32 vCPUs (AMD EPYC).", "r²SCAN stress of the doped cell in VASP (128 atoms): 3,329 s on 32 vCPUs (Intel Xeon).", "r²SCAN stress of the undoped cell in VASP (128 atoms): 2,917 s on 32 vCPUs (AMD EPYC).", "r²SCAN bands of the undoped cell in VASP (128 atoms): 1,319 s on 32 vCPUs (AMD EPYC).", "r²SCAN bands of the undoped cell with carriers in a uniform background in VASP (128 atoms): 1,868 s on 32 vCPUs (AMD EPYC).", "TASK bands of the doped cell in VASP (128 atoms): 1,495 s on 32 vCPUs (AMD EPYC).", "TASK bands of the undoped cell in VASP (128 atoms): 1,577 s on 32 vCPUs (AMD EPYC).", "TASK bands of the undoped cell with carriers in a uniform background in VASP (128 atoms): 1,744 s on 32 vCPUs (AMD EPYC).", "LAK bands of the doped cell in VASP (128 atoms): 2,793 s on 32 vCPUs (Intel Xeon).", "LAK bands of the undoped cell in VASP (128 atoms): 1,710 s on 32 vCPUs (AMD EPYC).", "LAK bands of the undoped cell with carriers in a uniform background in VASP (128 atoms): 1,680 s on 32 vCPUs (Intel Xeon).", "the doped cell's bands in VASP, with no result as it stopped with an error: 18,724 s on 32 vCPUs (AMD EPYC).", "HSE06 bands of the doped cell in VASP (128 atoms): 16,115 s on 32 vCPUs (AMD EPYC).", "HSE06 bands of the undoped cell in VASP (128 atoms): 13,895 s on 32 vCPUs (AMD EPYC).", "HSE06 bands of the undoped cell with carriers in a uniform background in VASP (128 atoms): 13,331 s on 32 vCPUs (AMD EPYC)."]}